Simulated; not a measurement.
{"property": "capture of carriers at a defect's level", "host": "wurtzite GaN", "formula": "GaN", "space_group": "P6_3mc", "defect": "Fe on a site of Ga next to an interstitial H", "symbol": "Fe_Ga–H_i", "level": "(+1/0)", "method": "Every value is calculated by DFT, and not measured, in our plane-wave PAW DFT code. Each is under its method's name: the screened hybrid HSE06; DD-r²SCAN, which is r²SCAN with a share of 1/ε∞ = 0.184 of unscreened exact exchange; the middle-range hybrid HISS; or plain r²SCAN, whose gap is too narrow. The cell has 156 sites, on r²SCAN's lattice, with one mean-value k-point and smooth cutoffs centred on 480 eV (HSE06 and HISS) and 510 eV (DD-r²SCAN and r²SCAN). Each charge's start came from a search of many sites, shapes and spins in r²SCAN and HSE06, on an earlier build. HSE06 relaxed those starts. To find two states that a downhill path joins, one charge's structure is then given the other charge and relaxed. Each method relaxed both states at those spins, and followed each along the line through the minima, with closed shells kept unpolarised. Lower electronic states were searched for at both minima's structures, and not at the other points. The points take a looser SCF tolerance than the default, which moved a test's energy by under 0.2 meV. Where the carrier leaves its orbital on the defect, the difference of the two curves is extended as a straight line. Levels have Kumagai and Oba's correction (Phys. Rev. B 89, 195205), and count from that method's own band edges. The ions beyond the cell are added, as a second vibration that a point charge displaces, to the relaxation energies, Huang–Rhys factors, light, barriers and cross-sections. Cross-sections follow Alkauskas, Yan and Van de Walle (Phys. Rev. B 90, 075202), on each method's anharmonic curves. All take HSE06's electron–phonon coupling with the bands within 26 meV of the edge, uncorrected for the cell's charge, and a point charge's Sommerfeld factor at HSE06's harmonic mean mass. That analysis is by our own code. There is no spin–orbit coupling, dispersion term, vibrational entropy or narrowing of the gap by vibrations.", "lab_check": {"result": "This kind missed most of the marks that were set before it was compared with measurements. Only its levels passed. The figures are HSE06's, mostly for Si, Ge and GaN, and no gate oxide or silicon nitride was checked.", "levels": "Passed in HSE06 and DD-r²SCAN, and missed in the other two. 55 of 57 were found, and missed by 0.13 eV on average (10% of the gap), and by up to 0.67. DD-r²SCAN's missed by 0.13, HISS's by 0.18 and r²SCAN's by 0.28. Differences within a host missed by 0.14 eV, which is 90% of their mean size, though those over 0.2 eV had the right sign in 93% of pairs. The only three in oxides (Ga₂O₃ and ZnO) were all about 0.4 eV too shallow (34 to 71% of their depth). HSE06's gaps of GaN and AlN are 8% too narrow, and the other hybrids' 5 to 16% too wide. Oxides' gaps may be further off.", "relaxation_energies": "Missed. 20 were too large by 0.17 eV on average (53% of the measured mean), as an offset and not a factor, and the other hybrids' were larger still. In GaN about 0.07 eV of that comes from how the measured ones are defined. Changes within a host were good to 28%, and those over 0.1 eV had the right sign in 96% of pairs. Ten phonon energies were 37% too low, largely as they leave out the ions beyond the cell.", "light": "Missed. All 16 energies were too low, by 0.45 eV on average (17%; DD-r²SCAN's missed by 12% and HISS's by 11%) and by up to 1.3 in ZnO, though changes over 0.2 eV within a host all had the right sign. Ten widths in GaN were within 11% on average, but their order was unreliable.", "cross_sections": "Missed badly. 30 of 44 got a value. The 16 that release under three times their relaxation energy were off by a median factor of 10, and by up to 10⁵. The other 14 were off by a median factor of about 6,000, and by up to 10¹⁰ or more, nearly all too low, as were all 7 at attractive centres.", "barriers": "Missed. The cross-sections' own had a value for only 11, which missed by 0.02 eV on average, or as much as their size. Of the 16 classical barriers on the curves, 8 were under 0.1 eV, and the rest were 0.12 to 2.3 eV. So a high barrier or a small cross-section here doesn't show that the real capture is slow."}, "known_error": "A random sample, of 69 levels of 25 defects, was repeated in HSE06 in a cell about twice as large, at one k-point. In gaps over 2 eV the levels moved by 0.3% of the gap on average, the relaxation energies by 1.5% of their mean and the barriers by 5% of theirs. In narrower gaps those were 1.3%, 7% and 27%, the last mostly in a few cases. Cross-sections typically moved under twofold, but at worst by over 10⁵ (in Ge). By the later, fuller set of those repeats, about one in nine distances between the minima, and one in seven Huang–Rhys factors, moved by 10% or more. Searching 26 crossings in all coordinates changed their barriers by about 20% of their mean, and lowered 5 by over 0.1 eV. In a small cell, VASP's HSE06 repeated 172 sums of the two relaxation energies to 0.3% of their mean in the wider gaps, and to 0.5% in the narrower. In one more it ended in another electronic state, and was 55% higher. A barrier that rests on an extended curve is rough. Searching 61 defects again, with three times the random moves, found a lower state at 7 of their 183 stable charges (4%).", "definitions": "Q is the mass-weighted distance along the straight line from the higher charge's minimum (x = 0) to the lower's (x = 1). A charge's relaxation energy is its energy at the other's structure above its own minimum. Its phonon energy is from the cell's curvature along Q about that minimum, and its Huang–Rhys factor counts the phonons in its relaxation. A barrier on the curves is the least classical energy at which the two states meet, with the carrier at its band's edge. Tunnelling or a crossing off the line can make a real activation energy far lower, and a repulsive centre's field adds to it. Marcus's is (released − λ)²/4λ, for the mean relaxation energy λ, where the two are within twofold. A capture is inverted if it releases more than the final charge's relaxation energy. Light's energies are vertical ones, between the level and that band's edge. They're given where they lie in the gap and both charges keep the carrier on the defect, and don't show that it glows. A width is at half height, for a Gaussian. It takes one vibration along the line for all those in the cell, and so is narrower than they would give wherever soft and stiff ones both take part. A cross-section is for direct capture by many phonons alone, into one final structure, and is the coefficient over √(3kT/m), with the density-of-states mass. It leaves out capture through excited or hydrogen-like states, other vibrations, Auger capture and light, so a real one can be far larger. The carrier is taken to be in its band, though many oxides trap holes by themselves. A host's atom between the sites, with an empty site beside it, has sometimes just swung aside by about 1 Å, with its bonds whole. A small v is a vacancy.", "notes_with_values_in_HSE06_unless_they_name_another_method": ["Some of these results are doubtful; see the notes after them."], "band_gap_eV": {"HSE06": 3.21, "DD-r²SCAN": 3.69, "HISS": 4.06, "r²SCAN": 2.36}, "level_above_valence_band_eV": {"HSE06": 1.07, "DD-r²SCAN": 1.34, "HISS": 1.14, "r²SCAN": 0.67}, "distance_between_the_minima_u½Å": {"HSE06": 4.29, "DD-r²SCAN": 4.25, "HISS": 4.25, "r²SCAN": 4.18}, "longest_move_of_an_atom_Å": {"HSE06": 1.04, "DD-r²SCAN": 1.04, "HISS": 1.04, "r²SCAN": 1.0}, "part_of_each_relaxation_energy_from_ions_beyond_the_cell_eV": 0.14, "states": [{"charge": 1, "net_spin_μB": 5, "structure_in_HSE06": "One Fe lies on a 4-fold site of Ga, with 4 N at 1.91 to 2.12 Å and 1 H at 1.93 Å. One H lies between the sites, with 1 N at 1.03 Å. Those two atoms are 1.93 Å apart.", "relaxation_energy_eV": {"HSE06": 0.67, "DD-r²SCAN": 0.68, "HISS": 0.72, "r²SCAN": 0.52}, "phonon_energy_meV": {"HSE06": 52, "DD-r²SCAN": 54, "HISS": 55, "r²SCAN": 47}, "Huang_Rhys_factor": {"HSE06": 12.0, "DD-r²SCAN": 12.0, "HISS": 12.0, "r²SCAN": 9.6}}, {"charge": 0, "net_spin_μB": 4, "structure_in_HSE06": "One Fe lies 0.64 Å from a 4-fold site of Ga, with 1 H at 1.87 Å and 3 N at 1.93 to 1.94 Å. One H lies between the sites, with 1 N at 1.02 Å. Those two atoms are 1.87 Å apart.", "relaxation_energy_eV": {"HSE06": 1.27, "DD-r²SCAN": 1.35, "HISS": 1.34, "r²SCAN": 1.28}, "phonon_energy_meV": {"HSE06": 55, "DD-r²SCAN": 56, "HISS": 58, "r²SCAN": 52}, "Huang_Rhys_factor": {"HSE06": 22.0, "DD-r²SCAN": 23.0, "HISS": 22.0, "r²SCAN": 23.0}}], "electron_capture": {"reaction": "Fe_Ga–H_i(+1) + e⁻ → Fe_Ga–H_i(0)", "centre": "attractive", "energy_released_eV": {"HSE06": 2.14, "DD-r²SCAN": 2.35, "HISS": 2.92, "r²SCAN": 1.69}, "barrier_rests_on_an_extended_curve_in": "HSE06, DD-r²SCAN, HISS and r²SCAN", "barrier_on_the_curves_eV": {"HISS": "1.5 to 2.4, by where the extension begins", "r²SCAN": 0.0}, "Marcus's_barrier_eV": {"HSE06": 0.36, "DD-r²SCAN": 0.43, "HISS": 0.88}, "emitted_light_eV": {"HSE06": 0.88, "DD-r²SCAN": 1.0, "HISS": 1.59, "r²SCAN": 0.41}, "absorbed_light_that_frees_the_carrier_eV": {"HSE06": 2.81, "DD-r²SCAN": 3.03, "HISS": 3.64, "r²SCAN": 2.21}, "doubts_on_the_cross_section": "An attractive centre often captures much faster through its hydrogen-like states.", "direct_multiphonon_cross_section_at_300_K_cm²": {"HSE06": 9.5e-17, "DD-r²SCAN": 7e-17, "r²SCAN": 1.2e-14}, "its_range_among_the_hybrids_in_decades": 0.1, "in_HSE06": {"coupling_eV_per_u½Å": 0.0083, "coupling_taken_at": "Fe_Ga–H_i(0)", "Sommerfeld_factor_at_300_K": 7.4, "coefficient_at_300_K_cm³_per_s": 2.5e-09, "cross_section_cm²": {"150 K": 1.3e-16, "450 K": 1.1e-16}, "its_activation_energy_near_300_K_eV": 0.0}}, "hole_capture": {"reaction": "Fe_Ga–H_i(0) + h⁺ → Fe_Ga–H_i(+1)", "centre": "neutral", "energy_released_eV": {"HSE06": 1.07, "DD-r²SCAN": 1.34, "HISS": 1.14, "r²SCAN": 0.67}, "barrier_on_the_curves_eV": {"DD-r²SCAN": "not found, as the level stops moving", "r²SCAN": 0.04}, "Marcus's_barrier_eV": {"HSE06": 0.0, "DD-r²SCAN": 0.03, "HISS": 0.0}, "emitted_light_eV": {"HSE06": 0.4, "DD-r²SCAN": 0.66, "HISS": 0.42, "r²SCAN": 0.15}, "its_width_at_0_K_eV": {"HSE06": 0.28, "DD-r²SCAN": 0.28, "HISS": 0.28}, "absorbed_light_that_frees_the_carrier_eV": {"HSE06": 2.34, "DD-r²SCAN": 2.7, "HISS": 2.47, "r²SCAN": 1.96}, "no_cross_section": "No usable electron–phonon coupling was obtained."}, "agreement_between_methods": {"the_level_lies": {"in the gap's lower half": "HSE06, DD-r²SCAN, HISS and r²SCAN"}, "the_lower_barrier_on_the_curves_is": {"neither, within 0.05 eV or both too high": "HSE06 and r²SCAN"}, "the_electron's_capture_is": {"inverted": "HSE06, DD-r²SCAN, HISS and r²SCAN"}, "the_hole's_capture_is": {"inverted": "HSE06, DD-r²SCAN, HISS and r²SCAN"}, "range_of_λ_among_the_hybrids_as_percent_of_its_mean": 6}, "atoms_in_HSE06": {"orbital_that_takes_the_carrier": "By Löwdin's projections at x = 0.44 and one k-point, which can make like atoms differ, it has 81% on Fe1 (mostly d) and 5% on N1 (mostly p), and 1% on the half of the atoms that is furthest from the defect.", "bonds_and_near_distances_that_change_most_Å_from_+1_to_0": ["N1–Fe1 2.121 → 2.889", "Ga4–N1 2.131 → 1.935", "N1–Ga1 2.031 → 1.936", "Ga2–N1 2.036 → 1.948", "Fe1–H1 1.931 → 1.872", "Ga3–N4 1.963 → 1.920"], "columns": "atom | place at x = 0, in Å from the defect's middle | move to x = 1, in Å | moments at x = 0 and 1, in μB | Bader charges likewise", "nearest_atoms": ["Fe1 | -0.33 0.76 0.50 | -0.44 0.17 0.12 | 4.02 3.49 | 1.59 1.17", "H1 | 0.33 -0.76 -0.50 | 0.44 0.80 0.50 | 0.01 0.01 | 0.36 0.30", "N1 | 1.27 -0.39 -0.29 | 0.33 -0.05 -0.04 | 0.11 -0.01 | -1.58 -1.50", "N2 | -0.25 2.52 -0.23 | 0.00 0.05 -0.02 | 0.18 0.10 | -1.66 -1.69", "N3 | -0.25 0.64 2.42 | -0.01 0.00 0.06 | 0.17 0.10 | -1.66 -1.70", "N4 | -1.82 -0.29 -0.22 | -0.12 -0.05 -0.03 | 0.17 0.10 | -1.66 -1.69", "Ga1 | 1.40 -2.27 0.47 | -0.01 0.06 -0.06 | 0.01 0.00 | 1.68 1.70", "Ga2 | 1.39 -0.29 -2.32 | 0.00 -0.03 0.06 | 0.01 0.00 | 1.69 1.70", "N5 | -0.23 -3.05 -0.22 | -0.01 0.00 -0.01 | 0.00 0.00 | -1.69 -1.69", "Ga3 | -1.84 -2.14 0.43 | 0.00 0.01 -0.01 | 0.02 0.02 | 1.69 1.70", "Ga4 | 2.98 0.66 0.44 | 0.05 -0.03 -0.02 | 0.01 0.00 | 1.71 1.70"]}, "curves_in_HSE06": {"columns": "x | Q in u½Å | the cell's energy in eV above its own minimum, of Fe_Ga–H_i(+1) | of Fe_Ga–H_i(0). Brackets mark a point that the curve leaves out, as one charge's electrons are changing their state there or before it, and a dash one that wasn't obtained.", "points": ["-0.60 | -2.56 | 2.612 | (4.314)", "-0.44 | -1.90 | 1.403 | (3.131)", "-0.29 | -1.26 | 0.608 | (2.196)", "-0.16 | -0.68 | 0.173 | (1.563)", "0.00 | 0.00 | 0.000 | (1.122)", "0.11 | 0.48 | 0.072 | (1.005)", "0.22 | 0.95 | 0.254 | (1.004)", "0.33 | 1.43 | 0.472 | (1.049)", "0.44 | 1.91 | 0.646 | 1.034", "0.56 | 2.39 | 0.718 | 0.849", "0.67 | 2.86 | 0.682 | 0.584", "0.78 | 3.34 | 0.586 | 0.302", "0.89 | 3.82 | 0.508 | 0.084", "1.00 | 4.29 | 0.523 | 0.000", "1.15 | 4.92 | 0.761 | 0.159", "1.28 | 5.52 | 1.226 | 0.590", "1.44 | 6.20 | 2.010 | 1.365", "1.63 | 7.02 | 3.172 | 2.538"]}, "host_crystal": {"primitive_cell_Å": ["3.1839 0.0000 0.0000", "-1.5920 2.7574 0.0000", "0.0000 0.0000 5.1846"], "supercell_matrix": [[3, -1, 1], [-2, -3, 2], [1, -2, -2]], "nearest_image_Å": 12.6, "means_over_directions_in_r²SCAN": {"optical_permittivity": 5.43, "static_permittivity": 9.95, "mean_longitudinal_optical_phonon_meV": 91}, "masses_of_one_band_and_valley_in_HSE06": {"electron": {"density_of_states": 0.2, "harmonic_mean": 0.2}, "hole": {"density_of_states": 1.4, "harmonic_mean": 0.51}}}, "notes_on_the_results": {"notes_with_values_in_HSE06_unless_they_name_another_method": ["This Fe_Ga–H_i(+1) lies 0.31 eV above the lowest that was found at that charge, and so is metastable. The level between the two charges' lowest states is at 1.38 eV from the valence band's edge.", "In HSE06, DD-r²SCAN, HISS and r²SCAN the carrier changes its orbital on the defect between the minima. The curves keep to one orbital, so barriers beyond that change are less sure.", "In HSE06, DD-r²SCAN, HISS and r²SCAN a curve has a hump between the minima, so the straight line is a poor path, and its barriers, phonon energies and cross-sections may be far off.", "In DD-r²SCAN the level stops moving along the line before it reaches the valence band. An excited state, which an extended curve may follow, or other motions could still take it there, so this doesn't show that holes are captured slowly."]}, "run_times": ["HSE06 relaxation and search for lower electronic states in our DFT code, 2 runs (157 atoms): 376 to 488 s each on 32 vCPUs (AMD EPYC).", "HSE06 relaxation and search for lower electronic states in our DFT code, 2 runs (157 atoms): 39 to 53 s each on one H100.", "HSE06 in our DFT code: both charges' relaxations, the points of both curves, and the searches for lower electronic states (157 atoms): 339 s on one H100.", "HSE06 relaxation of the perfect supercell, and band edges in the primitive cell, in our DFT code (156 atoms): 19 s on one H200.", "HSE06 electron–phonon couplings with the band edges in our DFT code (157 atoms): 171 s on one H100.", "DD-r²SCAN in our DFT code: both charges' relaxations, the points of both curves, and the searches for lower electronic states (157 atoms): 447 s on one H100.", "DD-r²SCAN relaxation of the perfect supercell, and band edges in the primitive cell, in our DFT code (156 atoms): 17 s on one H200.", "HISS in our DFT code: both charges' relaxations, the points of both curves, and the searches for lower electronic states (157 atoms): 436 s on one H100.", "HISS relaxation of the perfect supercell, and band edges in the primitive cell, in our DFT code (156 atoms): 28 s on one H200.", "r²SCAN in our DFT code: both charges' relaxations, the points of both curves, and the searches for lower electronic states (157 atoms): 1,626 s on 32 vCPUs (AMD EPYC 9755).", "r²SCAN relaxation of the perfect supercell, and band edges in the primitive cell, in our DFT code (156 atoms): 12 s on one H200."]}